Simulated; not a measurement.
{"formula": "YAl3N4", "space_group": "Cm", "property": "a dopant's or impurity's charge states, levels and formation energy", "of": {"defect": "Ru on Y's site"}, "series": ["Guests on Y's site in YAl3N4 (Cm)", "Ru on Y's site in different crystals"], "results": {"r²SCAN": {"method": {"name": "r²SCAN supercell at one k-point, searched from several starting structures in PBEsol, corrected for its size, and set against HSE06's band edges, with the energies of the states that are stable or nearly so from a larger supercell of 144 atoms", "program": "VASP 6.6.1 for the supercells and the alignment of the band edges, and our DFT code for the host's permittivities, gap in HSE06 and competing phases, with our own scripts for the search, the relaxations and the size correction", "known_error": "As it's run here, against 33 measured levels of 4d and 5d metals on a site (21 in Si or Ge), this method was 0.18 eV off on average, or 14% of the gap (35% at worst), and mostly too high, where guessing mid-gap is 26% off. Any that it didn't find in the gap (5) count as at its edge. That passed our mark. The tests of the method as it's run here weren't blind: the calculation, and our rules for which values count, were refined after results on those cases had been seen, though nothing was fitted to them. Formation energies were checked only for 8 interstitial 3d metals in Si, and were 0.43 eV (16%) from measured ones on average, and mostly too low.", "formation_energies": "They are VASP's, all lowered by 0.07 eV, which is our DFT code's difference from it on single points at a charge of +1, each with its own elements. That is because VASP's PAW files here are lighter. At a charge of +3 the shifted energy still lies about 0.12 eV above our DFT code's."}, "values": {"host_band_gap_in_HSE06_eV": 3.71, "stable_charges": [3, 2, 1, 0, -1, -2], "transition_levels": [{"charges": "+3/+2", "above_valence_band_eV": 0.28, "below_conduction_band_eV": 3.42}, {"charges": "+2/+1", "above_valence_band_eV": 1.3, "below_conduction_band_eV": 2.41}, {"charges": "+1/0", "above_valence_band_eV": 2.25, "below_conduction_band_eV": 1.46}, {"charges": "0/-1", "above_valence_band_eV": 3.26, "below_conduction_band_eV": 0.45}, {"charges": "-1/-2", "above_valence_band_eV": 3.59, "below_conduction_band_eV": 0.12}], "formation_energy_with_fermi_level_at_valence_band_top_eV": {"+4": -1.93, "+3": -2.24, "+2": -1.96, "+1": -0.66, "0": 1.6, "-1": 4.85, "-2": 8.44, "-3": 12.47}, "formation_energy_with_fermi_level_in_mid_gap_eV": 1.2, "growth_for_these_energies": {"favours_the_defect": "most", "chemical_potentials_from_elements_at_0_K_eV": {"Ru": 0.0, "Y": -2.89}, "in_equilibrium_with": ["the phases into which the crystal would decompose, in its place", "N₂ gas at 1000 K and 1 bar", "elemental Ru", "solid YN from the Materials Project"]}, "unpaired_electrons": {"+3": null, "+2": 1, "+1": 0, "0": 1, "-1": null, "-2": null}, "capture_of_a_carrier": {"charge_before": 0, "captures": "hole", "zero_phonon_line_eV": 2.25, "relaxation_energy_eV": 0.58, "mean_phonon_energy_meV": 74, "huang_rhys_factor": 7.9, "classical_barrier_to_nonradiative_capture_eV": 1.19, "emission_peak_if_radiative_eV": 1.67, "emission_width_at_300_K_eV": 0.52}}, "bader_charges": {"method": "Bader's partition of r²SCAN's density in our DFT code, on VASP's structures and spins, in units of e. They are usually much smaller than formal charges.", "by_the_cell's_charge": {"+3": {"guest": 1.53, "atom_that_it_replaces": 1.93, "nearest_neighbours": [{"element": "N", "count": 4, "mean_charge": -1.69, "in_the_perfect_crystal": -2.27}]}, "+2": {"guest": 1.36, "atom_that_it_replaces": 1.93, "nearest_neighbours": [{"element": "N", "count": 4, "mean_charge": -1.81, "in_the_perfect_crystal": -2.27}]}, "+1": {"guest": 1.14, "atom_that_it_replaces": 1.93, "nearest_neighbours": [{"element": "N", "count": 4, "mean_charge": -1.91, "in_the_perfect_crystal": -2.27}]}, "0": {"guest": 0.93, "atom_that_it_replaces": 1.93, "nearest_neighbours": [{"element": "N", "count": 4, "mean_charge": -2.03, "in_the_perfect_crystal": -2.27}]}, "−1": {"guest": 0.66, "atom_that_it_replaces": 1.93, "nearest_neighbours": [{"element": "N", "count": 4, "mean_charge": -2.13, "in_the_perfect_crystal": -2.27}]}, "−2": {"guest": 0.33, "atom_that_it_replaces": 1.93, "nearest_neighbours": [{"element": "N", "count": 4, "mean_charge": -2.21, "in_the_perfect_crystal": -2.27}]}}}, "second_code": {"method": "Our DFT code repeated the stable states in r²SCAN as single points on VASP's structures and spins, with its own PAW files and its own energies of the elements. It then searched each for a lower electronic state, with the spin free and the atoms held. The structures, the band edges, any change in a larger supercell and any hydrogen-like estimate are taken from the first calculation, so those aren't checked.", "levels_above_valence_band": {"(+3/+2)": {"VASP_eV": 0.28, "dft_eV": 0.35, "difference_as_percent_of_the_gap": 1.8}, "(+2/+1)": {"VASP_eV": 1.3, "dft_eV": 1.35, "difference_as_percent_of_the_gap": 1.4}, "(+1/0)": {"VASP_eV": 2.25, "dft_eV": 2.28, "difference_as_percent_of_the_gap": 0.8}, "(0/−1)": {"VASP_eV": 3.26, "dft_eV": 3.26, "difference_as_percent_of_the_gap": 0.0}, "(−1/−2)": {"VASP_eV": 3.59, "dft_eV": 3.58, "difference_as_percent_of_the_gap": -0.3}}, "formation_energy_from_the_elements_in_mid_gap": {"VASP_eV": 4.17, "dft_eV": 4.09, "difference_as_percent": -1.8}, "search_by_charge": {"+3": "It found no state more than 0.05 eV lower.", "+2": "It found no state more than 0.05 eV lower.", "+1": "It found no state more than 0.05 eV lower.", "0": "It found no state more than 0.05 eV lower.", "−1": "It found no state more than 0.05 eV lower.", "−2": "It found no state more than 0.05 eV lower."}}, "g0w0": {"method": "Our DFT code ran G₀W₀ from r²SCAN, without spin–orbit coupling, on the host's own cell, with a k-mesh of 4×3×4, and on the defect's closed shells, with the supercell's 72 sites and one k-point. A closed shell's quasiparticle gives the level with the atoms held, and our own code corrects that for the cell's size, taking its charge as a point. VASP's energy of the relaxation that follows is added where an electron leaves, and subtracted where one arrives. A level that takes several electrons at once is the mean of its steps. These levels weren't converged in the cell's size or checked against measurements, and a d or f level can depend strongly on the functional from which G₀W₀ starts.", "host's_gap_eV": 4.09, "levels": {"(+2/+1)": {"r²SCAN's_level_as_percent_of_HSE06's_gap": 35, "G₀W₀'s_level_above_its_valence_band_eV": 1.3, "as_percent_of_its_gap": 32, "steps": [{"from_charge": 1, "to_charge": 2, "G₀W₀'s_level_with_the_atoms_held_eV": 0.84, "r²SCAN's_relaxation_energy_eV": 0.5, "change_in_a_larger_supercell_eV": -0.04}]}, "(+1/0)": {"r²SCAN's_level_as_percent_of_HSE06's_gap": 61, "G₀W₀'s_level_above_its_valence_band_eV": 2.22, "as_percent_of_its_gap": 54, "steps": [{"from_charge": 1, "to_charge": 0, "G₀W₀'s_level_with_the_atoms_held_eV": 2.94, "r²SCAN's_relaxation_energy_eV": 0.63, "change_in_a_larger_supercell_eV": -0.08}]}}}}, "HSE06": {"method": {"name": "HSE06 supercell at one k-point, with the atoms relaxed from where r²SCAN left them after a search in PBEsol, and also from where the other hybrid did, and corrected for its size, with r²SCAN's changes of energy in a larger supercell of 144 atoms", "program": "Our DFT code, after the semilocal runs in VASP 6.6.1, with our own scripts for the search, the relaxations and the size correction", "known_error": "As it's run here, against 33 measured levels of 4d and 5d metals on a site (21 in Si or Ge), this method was 0.12 eV off on average, or 10% of the gap (32% at worst), and mostly too high, where guessing mid-gap is 26% off. Any that it didn't find in the gap (6) count as at its edge. That passed our mark. The tests of the method as it's run here weren't blind: the calculation, and our rules for which values count, were refined after results on those cases had been seen, though nothing was fitted to them."}, "values": {"host_band_gap_eV": 3.73, "stable_charges": [3, 2, 1, 0, -1, -2], "transition_levels": [{"charges": "+3/+2", "above_valence_band_eV": 0.01, "below_conduction_band_eV": 3.72}, {"charges": "+2/+1", "above_valence_band_eV": 1.11, "below_conduction_band_eV": 2.62}, {"charges": "+1/0", "above_valence_band_eV": 2.13, "below_conduction_band_eV": 1.6}, {"charges": "0/-1", "above_valence_band_eV": 3.13, "below_conduction_band_eV": 0.6}, {"charges": "-1/-2", "above_valence_band_eV": 3.53, "below_conduction_band_eV": 0.2}], "capture_of_a_carrier": {"charge_before": 0, "captures": "hole", "zero_phonon_line_eV": 2.13, "relaxation_energy_eV": 0.65, "mean_phonon_energy_meV": 76, "huang_rhys_factor": 8.5, "classical_barrier_to_nonradiative_capture_eV": 0.84, "emission_peak_if_radiative_eV": 1.48, "emission_width_at_300_K_eV": 0.55}}}, "DD-RSH-CAM": {"method": {"name": "DD-RSH-CAM supercell at one k-point, with the atoms relaxed from where r²SCAN left them after a search in PBEsol, and also from where the other hybrid did, and corrected for its size, with r²SCAN's changes of energy in a larger supercell of 144 atoms", "program": "Our DFT code, after the semilocal runs in VASP 6.6.1, with our own scripts for the search, the relaxations and the size correction", "known_error": "As it's run here, against 31 measured levels of 4d and 5d metals on a site (21 in Si or Ge), this method was 0.17 eV off on average, or 13% of the gap (32% at worst), and mostly too high, where guessing mid-gap is 25% off. Any that it didn't find in the gap (6) count as at its edge. That passed our mark. It gave no value for 2 more. The tests of the method as it's run here weren't blind: the calculation, and our rules for which values count, were refined after results on those cases had been seen, though nothing was fitted to them."}, "values": {"host_band_gap_eV": 4.26, "stable_charges": [3, 2, 1, 0, -1, -2], "transition_levels": [{"charges": "+3/+2", "above_valence_band_eV": 0.38, "below_conduction_band_eV": 3.87}, {"charges": "+2/+1", "above_valence_band_eV": 1.45, "below_conduction_band_eV": 2.81}, {"charges": "+1/0", "above_valence_band_eV": 2.53, "below_conduction_band_eV": 1.73}, {"charges": "0/-1", "above_valence_band_eV": 3.21, "below_conduction_band_eV": 1.05}, {"charges": "-1/-2", "above_valence_band_eV": 4.19, "below_conduction_band_eV": 0.07}], "capture_of_a_carrier": {"charge_before": 0, "captures": "hole", "zero_phonon_line_eV": 2.53, "relaxation_energy_eV": 0.7, "mean_phonon_energy_meV": 78, "huang_rhys_factor": 9.0, "classical_barrier_to_nonradiative_capture_eV": 1.18, "emission_peak_if_radiative_eV": 1.82, "emission_width_at_300_K_eV": 0.58}}}}, "agreement": "The functionals r²SCAN, HSE06 and DD-RSH-CAM agree that this defect can turn positive (a donor level) or negative (an acceptor level), and that it is stable at a charge of +3, +2, +1, 0, −1 and −2. A level counts here however deep it is, and needn't dope the crystal. Of the levels that can be compared, (0/−1) differs most: r²SCAN, HSE06 and DD-RSH-CAM put it 88%, 84% and 75% of the way up their gaps, and differ by 13% of the gap. These results aren't independent: the hybrids start from r²SCAN's structures and spins, or from each other's, and try no other charge, and r²SCAN takes HSE06's band edges. At a charge of −1 their spins differ, with a net moment of 2 μB in r²SCAN, 2 μB in HSE06 and 4 μB in DD-RSH-CAM.", "formation_energy_from_the_elements_in_mid_gap": {"about": "The guest comes from its element at 0 K, and any atom that it replaces returns to its own, so no compound limits their chemical potentials. The Fermi level is in the middle of HSE06's gap, and each method has its own lowest charge there. The elements have r²SCAN's structures and magnetic orders in each method, but for weak moments and moves worth under 0.05 eV, and any change that r²SCAN found in a larger supercell is added in each. Unless it's noted otherwise, the r²SCAN and rev-vdW-DF2 values are VASP's, shifted by our DFT code's difference from it on single points in r²SCAN. The HSE06 value comes from the same code and supercells as its levels, with no dispersion forces. The rev-vdW-DF2 value comes from single points in VASP on r²SCAN's structures and spins, at each charge within 0.5 eV of the lowest in r²SCAN. HSE06's and rev-vdW-DF2's formation energies haven't been checked against measurements. HSE06's value rests on elemental Ru and Y, and a hybrid is poorly suited to a metal with partly filled d bands.", "r²SCAN": {"program": "VASP, shifted towards our DFT code", "charge": 1, "energy_eV": 4.09}, "HSE06": {"program": "our DFT code", "charge": 1, "energy_eV": 3.91, "by_charge_with_fermi_level_at_valence_band_top_eV": {"+3": 0.93, "+2": 0.94, "+1": 2.04, "0": 4.18, "−1": 7.3, "−2": 10.84}}, "rev-vdW-DF2": {"program": "VASP, shifted towards our DFT code", "charge": 1, "energy_eV": 4.12}, "agreement": {"on_the_sign": "they agree", "spread_eV": 0.21, "spread_as_percent_of_the_mean_size": 5}}, "explaining_quantities": {"about": "These are for the first supercell, and the charges that came out stable, except those whose energy is only an estimate. Each functional relaxes from the last one's structure, and stops once it's predicted to gain under 8 meV more (16 in r²SCAN, after its first step), so distances may be a few hundredths of an Å off its own minimum, or still the last one's. One k-point can split bonds that should be equal, by as much as 6% for a soft centre in a narrow gap, and so a splitting of that size doesn't show a real distortion. A guest's move off its site may be false too. Orbitals are Kohn–Sham ones at the supercell's one k-point, which misses the band edges, and count from that functional's own valence-band top with no correction for the cell's charge, so they aren't transition levels. The nearest atoms needn't all be bonded.", "host_band_edges_on_r²SCAN's_structure_with_the_mean_potentials_aligned": {"r²SCAN": {"valence_band_top_eV": 0.0, "conduction_band_bottom_eV": 2.99}, "HSE06": {"valence_band_top_eV": -0.67, "conduction_band_bottom_eV": 3.04}}, "host_static_permittivity_in_r²SCAN_principal_values": [9.7, 9.8, 11.6], "r²SCAN": {"moments_and_shares": "within VASP's atomic spheres", "nearest_atoms_of_the_replaced_atom_Å": {"N": [2.13, 2.13, 2.2, 2.21]}, "by_charge": {"+3": {"is_settled": false, "nearest_atoms_Å": {"N": [1.85, 1.85, 1.9, 1.91]}, "guest_off_its_site_Å": 0.04, "largest_move_of_a_host_atom_Å": 0.31, "the_cell's_moment_μB": 2, "moment_on_the_guest_μB": 1.09, "highest_filled_orbital": {"eV": 0.01, "percent_on_the_guest": 28}, "lowest_empty_orbital": {"eV": 0.47, "percent_on_the_guest": 64}}, "+2": {"no_atom_moved_in_this_functional": true, "nearest_atoms_Å": {"N": [1.88, 1.89, 1.94, 1.97]}, "guest_off_its_site_Å": 0.02, "largest_move_of_a_host_atom_Å": 0.28, "the_cell's_moment_μB": 1, "moment_on_the_guest_μB": 0.57, "highest_filled_orbital": {"eV": 0.42, "percent_on_the_guest": 65}, "lowest_empty_orbital": {"eV": 1.22, "percent_on_the_guest": 58}}, "+1": {"nearest_atoms_Å": {"N": [1.94, 1.97, 1.98, 1.98]}, "guest_off_its_site_Å": 0.15, "largest_move_of_a_host_atom_Å": 0.28, "the_cell's_moment_μB": 0, "highest_filled_orbital": {"eV": 1.09, "percent_on_the_guest": 56}, "lowest_empty_orbital": {"eV": 2.07, "percent_on_the_guest": 63}}, "0": {"nearest_atoms_Å": {"N": [2.02, 2.02, 2.03, 2.04]}, "guest_off_its_site_Å": 0.11, "largest_move_of_a_host_atom_Å": 0.26, "the_cell's_moment_μB": 1, "moment_on_the_guest_μB": 0.67, "highest_filled_orbital": {"eV": 1.66, "percent_on_the_guest": 61}, "lowest_empty_orbital": {"eV": 2.66, "percent_on_the_guest": 56}}, "-1": {"is_settled": false, "nearest_atoms_Å": {"N": [2.07, 2.1, 2.1, 2.12]}, "guest_off_its_site_Å": 0.19, "largest_move_of_a_host_atom_Å": 0.23, "the_cell's_moment_μB": 2, "moment_on_the_guest_μB": 1.34, "highest_filled_orbital": {"eV": 2.23, "percent_on_the_guest": 61}, "lowest_empty_orbital": {"eV": 2.75, "percent_on_the_guest": 64}}, "-2": {"is_settled": false, "nearest_atoms_Å": {"N": [2.07, 2.17, 2.19, 2.29]}, "guest_off_its_site_Å": 0.37, "largest_move_of_a_host_atom_Å": 0.23, "the_cell's_moment_μB": 3, "moment_on_the_guest_μB": 2.05, "highest_filled_orbital": {"eV": 2.28, "percent_on_the_guest": 57}, "lowest_empty_orbital": {"eV": 3.41, "percent_on_the_guest": 72}}}}, "HSE06": {"moments_and_shares": "Hirshfeld's and Voronoi's, in our DFT code", "nearest_atoms_of_the_replaced_atom_Å": {"N": [2.12, 2.12, 2.19, 2.21]}, "by_charge": {"+3": {"nearest_atoms_Å": {"N": [1.84, 1.84, 1.88, 1.88]}, "guest_off_its_site_Å": 0.05, "largest_move_of_a_host_atom_Å": 0.32, "the_cell's_moment_μB": 2, "moment_on_the_guest_μB": 1.1, "highest_filled_orbital": {"eV": -0.04, "percent_on_the_guest": 14}, "lowest_empty_orbital": {"eV": 1.44, "percent_on_the_guest": 51}}, "+2": {"nearest_atoms_Å": {"N": [1.86, 1.86, 1.91, 1.95]}, "guest_off_its_site_Å": 0.02, "largest_move_of_a_host_atom_Å": 0.29, "the_cell's_moment_μB": 1, "moment_on_the_guest_μB": 0.58, "highest_filled_orbital": {"eV": 0.26, "percent_on_the_guest": 29}, "lowest_empty_orbital": {"eV": 2.27, "percent_on_the_guest": 48}}, "+1": {"nearest_atoms_Å": {"N": [1.92, 1.94, 1.95, 1.95]}, "guest_off_its_site_Å": 0.14, "largest_move_of_a_host_atom_Å": 0.29, "the_cell's_moment_μB": 0, "highest_filled_orbital": {"eV": 1.04, "percent_on_the_guest": 42}, "lowest_empty_orbital": {"eV": 3.17, "percent_on_the_guest": 44}}, "0": {"nearest_atoms_Å": {"N": [2.0, 2.0, 2.01, 2.02]}, "guest_off_its_site_Å": 0.1, "largest_move_of_a_host_atom_Å": 0.26, "the_cell's_moment_μB": 1, "moment_on_the_guest_μB": 0.67, "highest_filled_orbital": {"eV": 1.68, "percent_on_the_guest": 43}, "lowest_empty_orbital": {"eV": 3.69, "percent_on_the_guest": 41}}, "-1": {"nearest_atoms_Å": {"N": [2.06, 2.08, 2.09, 2.1]}, "guest_off_its_site_Å": 0.17, "largest_move_of_a_host_atom_Å": 0.21, "the_cell's_moment_μB": 2, "moment_on_the_guest_μB": 1.34, "highest_filled_orbital": {"eV": 2.29, "percent_on_the_guest": 44}, "lowest_empty_orbital": {"eV": 3.88, "percent_on_the_guest": 47}}, "-2": {"nearest_atoms_Å": {"N": [2.07, 2.16, 2.19, 2.27]}, "guest_off_its_site_Å": 0.34, "largest_move_of_a_host_atom_Å": 0.2, "the_cell's_moment_μB": 3, "moment_on_the_guest_μB": 2.09, "highest_filled_orbital": {"eV": 2.41, "percent_on_the_guest": 43}, "lowest_empty_orbital": {"eV": 4.52, "percent_on_the_guest": 24}}}}, "DD-RSH-CAM": {"moments_and_shares": "Hirshfeld's and Voronoi's, in our DFT code", "nearest_atoms_of_the_replaced_atom_Å": {"N": [2.12, 2.12, 2.19, 2.21]}, "by_charge": {"+3": {"nearest_atoms_Å": {"N": [1.82, 1.83, 1.86, 1.86]}, "guest_off_its_site_Å": 0.04, "largest_move_of_a_host_atom_Å": 0.33, "the_cell's_moment_μB": 2, "moment_on_the_guest_μB": 1.2, "highest_filled_orbital": {"eV": -0.1, "percent_on_the_guest": 5}, "lowest_empty_orbital": {"eV": 2.44, "percent_on_the_guest": 52}}, "+2": {"nearest_atoms_Å": {"N": [1.86, 1.86, 1.92, 1.95]}, "guest_off_its_site_Å": 0.02, "largest_move_of_a_host_atom_Å": 0.28, "the_cell's_moment_μB": 1, "moment_on_the_guest_μB": 0.63, "highest_filled_orbital": {"eV": 0.08, "percent_on_the_guest": 35}, "lowest_empty_orbital": {"eV": 3.13, "percent_on_the_guest": 49}}, "+1": {"nearest_atoms_Å": {"N": [1.92, 1.94, 1.94, 1.95]}, "guest_off_its_site_Å": 0.11, "largest_move_of_a_host_atom_Å": 0.27, "the_cell's_moment_μB": 0, "highest_filled_orbital": {"eV": 0.91, "percent_on_the_guest": 38}, "lowest_empty_orbital": {"eV": 4.03, "percent_on_the_guest": 43}}, "0": {"nearest_atoms_Å": {"N": [2.0, 2.0, 2.02, 2.03]}, "guest_off_its_site_Å": 0.08, "largest_move_of_a_host_atom_Å": 0.23, "the_cell's_moment_μB": 1, "moment_on_the_guest_μB": 0.72, "highest_filled_orbital": {"eV": 1.62, "percent_on_the_guest": 40}, "lowest_empty_orbital": {"eV": 4.48, "percent_on_the_guest": 41}}, "-1": {"nearest_atoms_Å": {"N": [2.08, 2.1, 2.14, 2.22]}, "guest_off_its_site_Å": 0.13, "largest_move_of_a_host_atom_Å": 0.11, "the_cell's_moment_μB": 4, "moment_on_the_guest_μB": 2.92, "highest_filled_orbital": {"eV": 1.7, "percent_on_the_guest": 35}, "lowest_empty_orbital": {"eV": 4.92, "percent_on_the_guest": 52}}, "-2": {"nearest_atoms_Å": {"N": [2.1, 2.19, 2.22, 2.26]}, "guest_off_its_site_Å": 0.3, "largest_move_of_a_host_atom_Å": 0.19, "the_cell's_moment_μB": 3, "moment_on_the_guest_μB": 2.27, "highest_filled_orbital": {"eV": 2.34, "percent_on_the_guest": 60}, "lowest_empty_orbital": {"eV": 5.23, "percent_on_the_guest": 4}}}}}, "structure": {"host": {"relaxed_in": "r²SCAN", "relaxed_by": "our DFT code", "cell": {"a": 11.845, "b": 3.271, "c": 5.736, "beta": 118.34}, "sites": [["Y", "2a", 0, 0, 0], ["Al", "2a", 0.2359, 0, 0.8852], ["Al", "2a", 0.4979, 0, 0.4855], ["Al", "2a", 0.7508, 0, 0.414], ["N", "2a", 0.053, 0, 0.6809], ["N", "2a", 0.3036, 0, 0.2896], ["N", "2a", 0.5731, 0, 0.2669], ["N", "2a", 0.7878, 0, 0.784]], "starting_structure": "an ordered model of a disordered alloy, made by putting other elements into a structure from the Materials Project or the Crystallography Open Database and relaxing it with the learned potential PET-OMat"}, "defect_in_r²SCAN": {"supercell_vectors_Å": [[0.0, -9.812, 0.0], [9.133, 0.0, 5.029], [-8.634, -4.906, 5.067]], "the_16_nearest_atoms_from_the_guest_by_charge_Å": {"+3, not settled": [["N", 0.13, -1.36, 1.25], ["N", 0.13, 1.36, 1.25], ["N", 1.34, 0.0, -1.35], ["N", -1.68, 0.0, -0.91], ["Al", 3.16, 0.0, -0.44], ["Al", -1.24, 0.0, -2.98], ["Y", 0.03, -3.24, 0.05], ["Y", 0.03, 3.24, 0.05], ["Al", -1.41, -1.58, 2.48], ["Al", -1.41, 1.59, 2.47], ["N", 2.9, 0.0, 1.53], ["Al", 1.95, -1.58, 2.12], ["Al", 1.95, 1.59, 2.12], ["Al", -2.79, 1.72, -0.46], ["Al", -2.79, -1.71, -0.46], ["Al", 1.33, 1.71, -2.56]], "+2": [["N", 0.11, -1.37, 1.29], ["N", 0.11, 1.38, 1.29], ["N", 1.31, 0.0, -1.43], ["N", -1.73, 0.01, -0.96], ["Al", 3.1, 0.01, -0.48], ["Y", 0.0, -3.2, 0.04], ["Y", 0.0, 3.21, 0.05], ["Al", -1.29, 0.0, -2.96], ["Al", 1.89, -1.58, 2.1], ["Al", 1.89, 1.59, 2.1], ["N", 2.87, 0.01, 1.51], ["Al", -1.42, -1.59, 2.46], ["Al", -1.42, 1.59, 2.46], ["Al", -2.79, -1.67, -0.5], ["Al", -2.79, 1.68, -0.5], ["Al", 1.31, 1.69, -2.56]], "+1": [["N", 1.4, 0.0, -1.35], ["N", -1.75, 0.01, -0.89], ["N", 0.17, -1.36, 1.42], ["N", 0.17, 1.37, 1.42], ["Al", -1.26, 0.01, -2.85], ["Al", 3.15, 0.01, -0.37], ["Y", 0.05, -3.17, 0.17], ["Y", 0.05, 3.18, 0.17], ["Al", -2.76, -1.66, -0.39], ["Al", -2.75, 1.67, -0.4], ["Al", 1.37, -1.67, -2.46], ["Al", 1.37, 1.68, -2.45], ["Al", -1.33, -1.55, 2.58], ["Al", -1.33, 1.56, 2.57], ["Al", 1.9, -1.55, 2.21], ["Al", 1.9, 1.56, 2.21]], "0": [["N", 0.15, -1.38, 1.47], ["N", 0.15, 1.38, 1.47], ["N", 1.38, 0.0, -1.49], ["N", -1.77, 0.01, -1.01], ["Y", 0.03, -3.11, 0.14], ["Al", 3.09, 0.0, -0.44], ["Y", 0.03, 3.12, 0.14], ["Al", -1.29, 0.0, -2.89], ["Al", -2.74, -1.63, -0.46], ["Al", -2.74, 1.64, -0.46], ["Al", 1.87, -1.55, 2.2], ["Al", 1.87, 1.55, 2.2], ["Al", -1.34, -1.55, 2.56], ["Al", -1.34, 1.56, 2.56], ["Al", 1.34, -1.65, -2.51], ["Al", 1.34, 1.66, -2.51]], "-1, not settled": [["N", -1.79, -0.06, -1.02], ["N", 0.23, -1.43, 1.52], ["N", 0.35, 1.42, 1.51], ["N", 1.54, 0.06, -1.45], ["Al", -1.2, -0.01, -2.84], ["Al", -2.61, 1.6, -0.43], ["Y", 0.13, -3.1, 0.16], ["Y", 0.16, 3.1, 0.17], ["Al", -2.65, -1.66, -0.43], ["Al", 3.18, 0.02, -0.4], ["Al", -1.17, 1.56, 2.57], ["Al", 1.47, -1.6, -2.43], ["Al", -1.23, -1.58, 2.6], ["Al", 1.47, 1.66, -2.45], ["Al", 1.95, -1.54, 2.22], ["Al", 2.02, 1.57, 2.24]], "-2, not settled": [["N", -1.74, 0.05, -1.12], ["N", 0.56, -1.44, 1.52], ["N", 0.55, 1.5, 1.5], ["N", 1.79, 0.04, -1.43], ["Al", -2.4, -1.58, -0.44], ["Al", -2.42, 1.67, -0.45], ["Al", -1.01, 0.04, -2.87], ["Y", 0.34, -3.04, 0.14], ["Al", -0.96, -1.53, 2.55], ["Y", 0.35, 3.12, 0.14], ["Al", -0.96, 1.6, 2.54], ["Al", 1.69, -1.57, -2.42], ["Al", 1.69, 1.65, -2.43], ["Al", 3.38, 0.04, -0.39], ["Al", 2.22, -1.52, 2.22], ["Al", 2.21, 1.59, 2.21]]}}}, "notes": {"on all the methods": ["Charges from +5 to −3 were calculated, in a supercell of 72 atoms whose images lie 9.8 Å apart. There, at one mean-value k-point, away from Γ, VASP relaxed 122 defect structures with PBEsol, and then, with r²SCAN, the best at each charge that the defect held. A relaxation stops, often at its first step in the second functional, once it is predicted to gain under 4 meV more in the first or 8 meV in the second (16 after its first step), and that gain is counted. One that runs out of steps may have up to 50 meV left. The size correction (after Kumagai and Oba) uses a static permittivity of 9.7 to 11.6 by axis. Of the structures in PBEsol, 56 began from random distortions, at charges of +4, +3, +2, +1, 0, −1, −2 and −3. Where PBEsol left other forms near the best there, the lowest few were relaxed in r²SCAN too. Last, four in PBEsol began from the best structure of a nearby charge. That stage found no clearly lower state that is counted. Since the first supercell's size can decide between close structures, two more of them, at charges of −1 and −2, were relaxed in r²SCAN in a larger one too. No clearly lower state came of that. Its best at +5 was so far from stable in PBEsol that it was taken no further.", "Only the nearest neighbours are listed, so longer bonds may be left out.", "Every value leaves out spin–orbit coupling, which in r²SCAN hardly changes the host's gap.", "The host was relaxed with its symmetry kept. On a coarser k-mesh that both codes took, VASP's gap with the supercell's PAW files differs from our DFT code's in HSE06 by −0.021 eV (−0.6%), and in DD-RSH-CAM by −0.032 eV (−0.8%).", "DD-RSH-CAM's share of exact exchange comes from the electronic permittivity in r²SCAN, and wasn't made self-consistent. Fitted to the screening in the random-phase approximation on r²SCAN's bands, its inverse range is 1.39 Å⁻¹.", "The search can still miss a lower structure. In 91 settled defects of a random sample, twelve further random starting structures at each charge that they held lowered the least energy at some Fermi level by over 0.1 eV in 11, in r²SCAN's first supercell. The median of those falls was 0.4 eV (17% of the gap), and the largest 1.9 eV. Counting unstable charges too, 27 of 424 states fell by over 0.1 eV. This record's values include no such further random structures.", "To scale any error here, 0.1 eV is 2.7% of this crystal's gap in HSE06. The tests and other runs of ours that the methods' notes cite mostly used earlier builds of the programs."], "on r²SCAN": ["Aligned by the mean electrostatic potential, HSE06's valence-band top lies 0.67 eV below r²SCAN's, and its conduction-band bottom 0.05 eV above r²SCAN's, whose gap is 2.99 eV with the supercell's settings. Unless it is said below, a deep level stays put while those edges move, so its depth changes by that edge's shift.", "With r²SCAN, VASP also relaxed the states that are stable or nearly so in a larger supercell, of 144 atoms whose images lie 12.4 Å apart, and corrected them likewise. That changed their energies by −0.08 eV at +3, −0.07 eV at +2, −0.10 eV at +1, −0.18 eV at 0, −0.24 eV at −1 and −0.27 eV at −2. The results include those changes, while the structures and the relaxation that follows a capture are the first cell's. Any other charge takes the change of the nearest one that was repeated. Counting from the valence-band top, the first cell alone gave (+3/+2) at 0.27 eV; (+2/+1) at 1.34 eV; (+1/0) at 2.34 eV; (0/−1) at 3.32 eV; (−1/−2) at 3.61 eV. A still larger cell might move the formation energy by up to as much again, either way.", "At a charge of −1, with two unpaired electrons and 81% of the atoms' spin on one Ru, it has 4 N at 2.07 to 2.12 Å, where Y had 4 N at 2.12 to 2.21 Å. At a charge of −2, with three unpaired electrons and 82% of the atoms' spin on one Ru, it has 4 N at 2.07 to 2.29 Å, where Y had 4 N at 2.12 to 2.21 Å, and lies 0.4 Å off the site. At a charge of 0, with one unpaired electron and 81% of the atoms' spin on one Ru, it has 4 N at 2.03 Å, where Y had 4 N at 2.12 to 2.21 Å. At a charge of +1, it has 4 N at 1.94 to 1.98 Å, where Y had 4 N at 2.12 to 2.21 Å. At a charge of +2, with one unpaired electron and 64% of the atoms' spin on one Ru, it has 4 N at 1.88 to 1.97 Å, where Y had 4 N at 2.12 to 2.21 Å.", "At a charge of −3 it or the atoms near it can rearrange, but the best such structure that was found misses being stable by 0.32 eV where it comes nearest: it has 3 N at 2.04 to 2.13 Å and 1 Al at 2.43 Å, where Y had 4 N at 2.12 to 2.21 Å (of which 1 N is now 2.57 Å away), and lies 0.6 Å off the site, and one N atom has moved 1.1 Å away from the defect's site.", "These energies put the crystal 276 meV per atom above its competing phases of other formulas, so it is taken as level with them, which narrows the chemical potentials' range or fixes them.", "At a charge of 0 the defect can capture a hole from the valence-band top, which frees 2.25 eV. The atoms then move, by 1.4 amu^½ Å in mass-weighted distance, and give 0.58 eV to phonons, so the emission peaks at 1.67 eV. Of that relaxation, 0.19 eV is the correction for the cell's size, mostly for the ions' polarisation beyond it. The motion and its forces are only those within the cell. By the forces that set off that motion, the phonons' mean energy is 74 meV, and so the Huang–Rhys factor is 7.9. That makes the band 0.49 eV wide at half its height in the cold, and 0.52 eV at 300 K. The two states' parabolas cross 1.2 eV up, which is the classical barrier to capture without light. Any error in HSE06's gap passes into these energies. Stiff modes rule the phonons' mean energy, so the Huang–Rhys factor is a lower bound. This isn't the light of a transition within Ru's own d or f shells, which wasn't calculated. The hole is taken from its band's edge, though by this method it first traps itself in this crystal, by perhaps 0.18 eV, which would lower the zero-phonon line by as much. In our tests of an earlier version of this method in GaN, emission peaks were 0.15 to 0.9 eV too low, or 4 to 26% of its gap.", "Where Ru has a partly filled d or f shell, its levels are less sure, since r²SCAN misplaces such a shell. The spin isn't settled, since in the first supercell, with no unpaired electrons the charge of +3 lies only about 0.02 eV higher than with two; and with four unpaired electrons the charge of −1 lies only about 0.02 eV higher than with two; and with one unpaired electron the charge of −2 lies only about 0.07 eV higher than with three. That near the valence-band top, and at so high a charge, (+3/+2) may not lie in the gap at all, given the error of the correction for the cell's size. That near the conduction-band bottom, and at so high a charge, (−1/−2) may not lie in the gap at all, given the error of the correction for the cell's size.", "N₂ is taken as no richer than at 1000 K and 1 bar, and all else is at 0 K. With the Fermi level less than 0.98 eV above the valence-band top its energy is below zero, so it would form until it had pushed the Fermi level back. No growth is in equilibrium with so unstable a crystal. ", "At a charge of +4, where it isn't stable, the last carriers may be the band's own, which only so small a cell holds near the defect. The size correction reaches 3.1 eV in the first supercell, so the energy at a charge of +4, +3 and −3 is less sure. The level (+3/+2) lies inside r²SCAN's own valence band, and would leave the gap if it moved with that edge to HSE06's. By this method, the last hole at a charge of +3 is bound hardly more deeply, if at all, than one that traps itself in the perfect crystal, which gains perhaps 0.18 eV with its self-interaction avoided. So it may belong or pass to the host, and that charge may not be stable. Its structure at a charge of +3 isn't described here, and may differ by bonds that are broken or made. HSE06 often makes so wide a gap too narrow, by a few tenths of an eV or, in the widest, by over 2 eV, so levels may lie further from one edge or both than is given, and one just inside the true gap may be missed. The edges' error also passes into the formation energies of charged states, and of those with a shallow or localised carrier.", "The chemical potentials rest on energies at 0 K in r²SCAN, by our DFT code, of the elements, the host and any competing phases, each relaxed within its symmetry and searched for lower magnetic states in small cells. Those phases were picked from lists of known and predicted crystals by earlier calculations and learned potentials' estimates, so one may have been missed. Unmeasured cells that seem to be only the host with a little of the guest weren't counted."], "on HSE06": ["Our DFT code then relaxed the perfect cell and 15 of the defect's structures in HSE06, on the same lattice. The perfect cell's atoms moved by up to 0.01 Å, which gained 0.02 eV, and the defect's structures were given the same moves beforehand. The valence-band top and the gap of 3.73 eV are HSE06's by our DFT code for the crystal's own cell, whose atoms were relaxed likewise, but on a k-mesh and with its symmetry kept. That widened the gap by 0.02 eV.", "At each structure's end our DFT code searched for a lower electronic state, with the net spin free. The atoms were held in that search, so it can miss a state that is lower only once they have moved. For the states that count it found none more than 0.03 eV lower.", "At a charge of −1 the defect was also relaxed from the structure and spin that it has in DD-RSH-CAM, which gave no clearly lower state that it holds tightly.", "With r²SCAN, VASP also relaxed the states that are stable or nearly so in a larger supercell, of 144 atoms whose images lie 12.4 Å apart, and corrected them likewise. That changed their energies by −0.08 eV at +3, −0.07 eV at +2, −0.10 eV at +1, −0.18 eV at 0, −0.24 eV at −1 and −0.27 eV at −2. HSE06 wasn't run in that cell, and its energies at those charges are given the same changes. Any other charge takes the change of the nearest one that was repeated.", "As the Fermi level rises through the gap, the defect's charge goes from +3 to +2, then +1, then 0, then −1, then −2. (+3/+2) lies 0.01 eV above the valence-band top and 3.72 eV below the conduction-band bottom. (+2/+1) lies 1.11 eV above the valence-band top and 2.62 eV below the conduction-band bottom. (+1/0) lies 2.13 eV above the valence-band top and 1.60 eV below the conduction-band bottom. (0/−1) lies 3.13 eV above the valence-band top and 0.60 eV below the conduction-band bottom. (−1/−2) lies 3.53 eV above the valence-band top and 0.20 eV below the conduction-band bottom.", "Counting from the valence-band top, the study from r²SCAN's energies, in HSE06's gap of 3.71 eV on r²SCAN's structure, has (+3/+2) at 0.29 eV; (+2/+1) at 1.30 eV; (+1/0) at 2.25 eV; (0/−1) at 3.26 eV; (−1/−2) at 3.59 eV.", "At a charge of −1, with two unpaired electrons and 67% of the atoms' spin on one Ru, it has 4 N at 2.06 to 2.10 Å, where Y had 4 N at 2.12 to 2.21 Å. At a charge of 0, with one unpaired electron and 67% of the atoms' spin on one Ru, it has 4 N at 2.01 Å, where Y had 4 N at 2.12 to 2.21 Å. At a charge of −2, with three unpaired electrons and 70% of the atoms' spin on one Ru, it has 4 N at 2.07 to 2.27 Å, where Y had 4 N at 2.12 to 2.21 Å, and lies 0.3 Å off the site. At a charge of +1, it has 4 N at 1.92 to 1.95 Å, where Y had 4 N at 2.12 to 2.21 Å. At a charge of +2, with one unpaired electron and 58% of the atoms' spin on one Ru, it has 4 N at 1.86 to 1.95 Å, where Y had 4 N at 2.12 to 2.21 Å.", "At a charge of −3 it can rearrange, but the best such structure that was found misses being stable by 0.36 eV where it comes nearest: it has 3 N at 2.01 to 2.13 Å and 1 Al at 2.43 Å, where Y had 4 N at 2.12 to 2.21 Å (of which 1 N is now 2.56 Å away), and lies 0.6 Å off the site, and one N atom has moved 1.1 Å away from the defect's site.", "The defect's own relaxation in HSE06 gained 0.12 eV at +4, 0.05 eV at +3, 0.03 eV at +2, 0.02 eV at +1, 0.01 eV at 0, 0.03 eV at −1, 0.03 eV at −2 and 0.01 eV at −3.", "At a charge of 0 the defect can capture a hole from the valence-band top, which frees 2.13 eV. The atoms then move, by 1.4 amu^½ Å in mass-weighted distance, and give 0.65 eV to phonons, so the emission peaks at 1.48 eV. Of that relaxation, 0.20 eV is the correction for the cell's size, mostly for the ions' polarisation beyond it. The motion and its forces are only those within the cell. By the forces that set off that motion, the phonons' mean energy is 76 meV, and so the Huang–Rhys factor is 8.5. That makes the band 0.53 eV wide at half its height in the cold, and 0.55 eV at 300 K. The two states' parabolas cross 0.84 eV up, which is the classical barrier to capture without light. Any error in HSE06's gap passes into these energies. Stiff modes rule the phonons' mean energy, so the Huang–Rhys factor is a lower bound. This isn't the light of a transition within Ru's own d or f shells, which wasn't calculated. This hybrid's light, as it's calculated here, wasn't checked against measurement.", "Where Ru has a partly filled d or f shell, its levels are less sure, since its starting structures and spins come from semilocal functionals, and a hybrid too can misplace such a shell. That near the valence-band top, and at so high a charge, (+3/+2) may not lie in the gap at all, given the error of the correction for the cell's size. That near the conduction-band bottom, and at so high a charge, (−1/−2) may not lie in the gap at all, given the error of the correction for the cell's size.", "In the study in r²SCAN, the last hole at a charge of +3 is bound hardly more deeply, if at all, than one that traps itself in the perfect crystal, which gains perhaps 0.18 eV with its self-interaction avoided. So it may belong or pass to the host, and that charge may not be stable. HSE06 often makes so wide a gap too narrow, by a few tenths of an eV or, in the widest, by over 2 eV, so levels may lie further from one edge or both than is given, and one just inside the true gap may be missed."], "on DD-RSH-CAM": ["Our DFT code then relaxed the perfect cell and 15 of the defect's structures in DD-RSH-CAM, on the same lattice. The perfect cell's atoms moved by up to 0.01 Å, which gained 0.03 eV, and the defect's structures were given the same moves beforehand. The valence-band top and the gap of 4.26 eV are DD-RSH-CAM's by our DFT code for the crystal's own cell, whose atoms were relaxed likewise, but on a k-mesh and with its symmetry kept. That widened the gap by 0.04 eV. DD-RSH-CAM's share of exact exchange falls from 100% at short range to 20% at long range, which is the inverse of the crystal's electronic permittivity, and is half way between at 0.3 Å.", "At each structure's end our DFT code searched for a lower electronic state, with the net spin free. The atoms were held in that search, so it can miss a state that is lower only once they have moved. For the states that count it found none more than 0.03 eV lower.", "At a charge of −1 the defect was also relaxed from the structure and spin that it has in HSE06, which gave no clearly lower state that it holds tightly.", "With r²SCAN, VASP also relaxed the states that are stable or nearly so in a larger supercell, of 144 atoms whose images lie 12.4 Å apart, and corrected them likewise. That changed their energies by −0.08 eV at +3, −0.07 eV at +2, −0.10 eV at +1, −0.18 eV at 0, −0.24 eV at −1 and −0.27 eV at −2. DD-RSH-CAM wasn't run in that cell, and its energies at those charges are given the same changes. Any other charge takes the change of the nearest one that was repeated.", "As the Fermi level rises through the gap, the defect's charge goes from +3 to +2, then +1, then 0, then −1, then −2. (+3/+2) lies 0.38 eV above the valence-band top and 3.87 eV below the conduction-band bottom. (+2/+1) lies 1.45 eV above the valence-band top and 2.81 eV below the conduction-band bottom. (+1/0) lies 2.53 eV above the valence-band top and 1.73 eV below the conduction-band bottom. (0/−1) lies 3.21 eV above the valence-band top and 1.05 eV below the conduction-band bottom. (−1/−2) lies 4.19 eV above the valence-band top and 0.07 eV below the conduction-band bottom.", "Counting from the valence-band top, the study from r²SCAN's energies, in HSE06's gap of 3.7 eV, has (+3/+2) at 0.29 eV; (+2/+1) at 1.30 eV; (+1/0) at 2.25 eV; (0/−1) at 3.26 eV; (−1/−2) at 3.59 eV. That puts (+3/+2) 3.42 eV, (+2/+1) 2.41 eV, (+1/0) 1.46 eV, (0/−1) 0.45 eV and (−1/−2) 0.12 eV below HSE06's conduction-band bottom.", "At a charge of −1, with four unpaired electrons and 73% of the atoms' spin on one Ru, it has 4 N at 2.08 to 2.22 Å, where Y had 4 N at 2.12 to 2.21 Å. At a charge of 0, with one unpaired electron and 71% of the atoms' spin on one Ru, it has 4 N at 2.00 to 2.03 Å, where Y had 4 N at 2.12 to 2.21 Å. At a charge of −2, with three unpaired electrons and 76% of the atoms' spin on one Ru, it has 4 N at 2.10 to 2.26 Å, where Y had 4 N at 2.12 to 2.21 Å, and lies 0.3 Å off the site. At a charge of +1, it has 4 N at 1.94 Å, where Y had 4 N at 2.12 to 2.21 Å. At a charge of +2, with one unpaired electron and 63% of the atoms' spin on one Ru, it has 4 N at 1.86 to 1.95 Å, where Y had 4 N at 2.12 to 2.21 Å.", "The defect's own relaxation in DD-RSH-CAM gained 0.20 eV at +4, 0.09 eV at +3, 0.06 eV at +2, 0.05 eV at +1, 0.03 eV at 0, 0.05 eV at −1, 0.06 eV at −2 and 0.04 eV at −3.", "At a charge of 0 the defect can capture a hole from the valence-band top, which frees 2.53 eV. The atoms then move, by 1.4 amu^½ Å in mass-weighted distance, and give 0.70 eV to phonons, so the emission peaks at 1.82 eV. Of that relaxation, 0.21 eV is the correction for the cell's size, mostly for the ions' polarisation beyond it. The motion and its forces are only those within the cell. By the forces that set off that motion, the phonons' mean energy is 78 meV, and so the Huang–Rhys factor is 9.0. That makes the band 0.55 eV wide at half its height in the cold, and 0.58 eV at 300 K. The two states' parabolas cross 1.2 eV up, which is the classical barrier to capture without light. Any error in DD-RSH-CAM's gap passes into these energies. Stiff modes rule the phonons' mean energy, so the Huang–Rhys factor is a lower bound. This isn't the light of a transition within Ru's own d or f shells, which wasn't calculated. This hybrid's light, as it's calculated here, wasn't checked against measurement.", "Where Ru has a partly filled d or f shell, its levels are less sure, since its starting structures and spins come from semilocal functionals, and a hybrid too can misplace such a shell. That near the conduction-band bottom, and at so high a charge, (−1/−2) may not lie in the gap at all, given the error of the correction for the cell's size.", "In the study in r²SCAN, the last hole at a charge of +3 is bound hardly more deeply, if at all, than one that traps itself in the perfect crystal, which gains perhaps 0.18 eV with its self-interaction avoided. So it may belong or pass to the host, and that charge may not be stable."]}, "run_times": ["HSE06 single point, with a search for lower states, in our DFT code, 2 runs (72 atoms): 175 to 229 s each on 8 vCPUs (AMD EPYC, Intel Xeon).", "HSE06 relaxation, with a search for lower states, in our DFT code, 16 runs (72 atoms): 117 to 6,182 s each on 8 vCPUs (AMD EPYC, Intel Xeon).", "HSE06 band edges of the host in our DFT code (8 atoms): 15 s on 16 vCPUs (AMD EPYC).", "HSE06 relaxation of the host's own cell in our DFT code (8 atoms): 34 s on 8 vCPUs (AMD EPYC).", "HSE06 band edges of the host in our DFT code (8 atoms): 35 s on 8 vCPUs (Intel Xeon).", "DD-RSH-CAM single point, with a search for lower states, in our DFT code, 2 runs (72 atoms): 261 to 555 s each on 8 vCPUs (AMD EPYC, Intel Xeon).", "DD-RSH-CAM relaxation, with a search for lower states, in our DFT code, 16 runs (72 atoms): 179 to 8,947 s each on 8 vCPUs (AMD EPYC, Intel Xeon).", "DD-RSH-CAM band edges of the host in our DFT code (8 atoms): 25 s on 16 vCPUs (AMD EPYC).", "DD-RSH-CAM relaxation of the host's own cell in our DFT code (8 atoms): 42 s on 8 vCPUs (AMD EPYC).", "DD-RSH-CAM band edges of the host in our DFT code (8 atoms): 39 s on 8 vCPUs (AMD EPYC).", "HSE06 single point of a reference in our DFT code, 2 runs (2 atoms): 31 to 66 s each on 8 vCPUs (AMD EPYC, Intel Xeon).", "r²SCAN single point, with a search for lower states, in our DFT code, 7 runs (72 atoms): 29 to 324 s each on 8 vCPUs (AMD EPYC, Intel Xeon).", "r²SCAN single point of a reference in our DFT code, 2 runs (2 atoms): 7 to 10 s each on 8 vCPUs (AMD EPYC, Intel Xeon).", "G₀W₀ of the host in our DFT code (8 atoms): 34 s on 16 vCPUs (Intel Xeon).", "G₀W₀ of a doped supercell in our DFT code (72 atoms): 40 s on 16 vCPUs (AMD EPYC)."]}